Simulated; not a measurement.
{"formula": "TiV5C4", "space_group": "C2/m", "property": "electric field gradients and quadrupole couplings", "method": {"name": "r²SCAN", "program": "dft", "known_error": "In our tests on 74 crystals, none a known magnet or with a U, 83 quadrupole couplings lay typically 10% from the measured ones, but small ones can be far off, and in four salts with nearly degenerate d orbitals Fe's Mössbauer splittings were mostly 1.6 to 3 times too large."}, "notes": ["The gradients are for atoms at rest. Vzz is the tensor's principal value of largest size. A coupling is the size of eQVzz/h, for the isotope's tabulated quadrupole moment Q (Stone, IAEA, INDC(NDS)-0833, 2021). A site's number counts its element's sites in the structure's order.", "The gradients are those of the magnetic state, whose order, uneven filling of the orbitals or slight distortion can give a site a gradient or an asymmetry that the structure's symmetry forbids. Where it makes a site's atoms differ, the largest is given. An NQR line leaves out the hyperfine field of that order, which would split it."], "caution": "Some of these results are doubtful; see the notes after them.", "structure": {"cell": {"a": 12.668, "b": 2.927, "c": 5.9, "beta": 106.3}, "sites": [["Ti", "2a", 0, 0, 0], ["V", "2c", 0, 0, 0.5], ["V", "4i", 0.3275, 0, 0.6727], ["V", "4i", 0.3371, 0, 0.1484], ["C", "4i", 0.1727, 0, 0.0942], ["C", "4i", 0.4925, 0, 0.7345]], "relaxed_in": "r²SCAN", "starting_structure": "a calculated one from the Alexandria database"}, "values": {"sites": {"Ti": {"Vzz_1e21_V_per_m2": -1.34, "asymmetry": 0.69, "isotope": "49Ti", "quadrupole_coupling_size_MHz": 7.99, "highest_NQR_line_MHz": 1.63}, "V1": {"Vzz_1e21_V_per_m2": 5.91, "asymmetry": 0.19, "Vzz_axis": "at 83° to its shortest bond (to C)", "isotope": "51V", "quadrupole_coupling_size_MHz": 7.44, "highest_NQR_line_MHz": 1.59}, "V2": {"Vzz_1e21_V_per_m2": 2.19, "asymmetry": 0.39, "Vzz_axis": "at 65° to its shortest bond (to C)", "isotope": "51V", "quadrupole_coupling_size_MHz": 2.76, "highest_NQR_line_MHz": 0.581}, "V3": {"Vzz_1e21_V_per_m2": -4.22, "asymmetry": 0.0, "Vzz_axis": "towards a neighbouring C", "isotope": "51V", "quadrupole_coupling_size_MHz": 5.31, "highest_NQR_line_MHz": 1.14}, "C1": {"Vzz_1e21_V_per_m2": 0.34, "asymmetry": 0.09}, "C2": {"Vzz_1e21_V_per_m2": -0.34, "asymmetry": 0.72}}}, "ground_state": {"method": "r²SCAN", "program": "dft", "energy_above_hull_meV_per_atom": 80, "magnetic_order": "ferromagnetic", "kind_of_order_is_decided_in_this_method": false}, "notes_on_the_results": {"notes": ["By Löwdin's projections, V1's d orbitals hold 3.82 electrons, and dxy + dx²−y² − (dxz + dyz)/2 − dz² is −0.23, with z along the axis of Vzz; V2's d orbitals hold 3.84 electrons, and dxy + dx²−y² − (dxz + dyz)/2 − dz² is +0.11, with z along the axis of Vzz; V3's d orbitals hold 3.84 electrons, and dxy + dx²−y² − (dxz + dyz)/2 − dz² is +0.01, with z along the axis of Vzz. These counts move charge from anions to cations, so they compare only between sites with like neighbours, and to about 0.03 electron. A positive imbalance makes Vzz more positive, but uneven p orbitals, which aren't counted, often outweigh it.", "At Ti, C1 and C2, a coarser mesh of k-points may change the gradient by up to a quarter, or by 0.04 × 10²¹ V/m² where it is small.", "The remaining notes are on the crystal's structure and ground state.", "The magnetic order is undecided, since the lowest states are too close to rank with confidence. DFT often gives a metal weak moments that the real one lacks, so this one's may not be real."]}, "run_times": {"this_property": ["r²SCAN single point with electric field gradients, 2 runs (10 atoms, spin-polarised): 93 s (1,800 k-points) and 3.7 min (4,200 k-points) on 16 vCPUs (AMD EPYC).", "r²SCAN single point (10 atoms, 972 k-points, spin-polarised): 1.7 min on 16 vCPUs (AMD EPYC).", "Together these used 1.9 vCPU-hours."]}}